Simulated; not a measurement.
{"formula": "Rh6PtZn", "space_group": "C2/m", "property": "orbital make-up of the electronic states", "method": {"name": "r²SCAN, with Löwdin's projections of the states", "program": "our DFT code", "known_error": "In our tests on 61 crystals, our DFT code and VASP agreed within 0.05 eV on a centre and 1 point on a share nine times in ten, but another choice of orbitals often changes a share by 10 to 60% of itself, and typically moves a centre by 0.1 eV, or by 0.3 for an early metal's d and 0.7 for a metal's p."}, "notes": ["Our DFT code projects the states on free atoms' orbitals, made orthogonal by Löwdin's method, and our own script averages over energy, so counts and shares are approximate.", "A shell's centre is the mean energy of the middle 80% of its filled states, over all its element's atoms, and its marks are the means around their 10% and 90% points. Its count includes its share of the bonds, so a formally empty shell has one too.", "In our tests against measurement (in arXiv:1505.05245 and arXiv:2007.11150), r²SCAN put the d states of Zn and Cd 1.6 to 3.2 eV too high.", "Energies are from the Fermi level, and states are counted down to −12 eV, or −17 for Zn 3d. A shell may have gaps between its marks, so its centre is a mean and needn't be a level. Weight in a distant band can pull a mark far out, and the centre too.", "Densities of states are of both spins, and are converged to about 5%, except beside narrow peaks and in dips. Those at the Fermi level are averaged over about 0.1 eV, so beside a steep edge they take in its tail.", "The rest of the states lies in shells that aren't named, such as most elements' outer s, or in no orbital, as between the atoms. Most metals' empty p shells aren't projected on, so their neighbours' counts and shares take in part of that weight.", "These states are calculated without spin–orbit coupling, which would split Pt 5d."], "values": {"filled_shells": {"Rh 4d": {"electrons_per_atom": 8.2, "centre_eV": -2.88, "lower_mark_eV": -5.5, "upper_mark_eV": -0.7}, "Pt 5d": {"electrons_per_atom": 8.8, "centre_eV": -3.97, "lower_mark_eV": -5.8, "upper_mark_eV": -1.0}, "Zn 3d": {"electrons_per_atom": 10.0, "centre_eV": -7.15, "lower_mark_eV": -7.3, "upper_mark_eV": -6.1}}, "states_at_the_fermi_level_per_eV_per_atom": 1.09, "mean_states_per_eV_per_atom_in_ranges_from_the_fermi_level": {"−1.5 to 0 eV": 1.28, "−0.3 to 0 eV": 1.01, "0 to 0.3 eV": 1.3, "0 to 1.5 eV": 0.82}, "shares_at_the_fermi_level_percent": {"Rh 4d": 81, "Pt 5d": 14, "the rest": 4}, "states_at_the_fermi_level_per_eV_per_atom_of_its_element": {"Rh 4d": 1.18, "Pt 5d": 1.24, "Zn 3d": 0.027}}, "structure": {"cell": {"a": 8.504, "b": 3.826, "c": 7.638, "beta": 116.78}, "sites": [["Rh", "4i", 0.2456, 0, 0.8685], ["Rh", "4i", 0.2518, 0, 0.3793], ["Rh", "4i", 0.4995, 0, 0.7497], ["Pt", "2a", 0, 0, 0], ["Zn", "2c", 0, 0, 0.5]], "relaxed_in": "r²SCAN", "starting_structure": "a calculated one from the Alexandria database"}, "ground_state": {"method": "r²SCAN", "program": "our DFT code", "energy_above_hull_meV_per_atom": 51, "magnetic_order": "none"}, "notes_on_the_results": {"notes": ["Within 1.5 eV of the Fermi level the density of states, per eV and atom and averaged over about 0.1 eV, is highest (1.65) at −1.10 eV. Within 1.5 eV of the Fermi level it is lowest (0.28) at the upper end of that range."]}, "run_times": {"this_property": ["Our DFT code, r²SCAN single point with density of states (8 atoms, 10×10×10 k-mesh, 19×19×19 k-mesh for the density of states): 70 s on 16 vCPUs (AMD EPYC)."]}}